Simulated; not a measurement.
{"formula": "BaYSn3", "space_group": "Cmcm", "property": "optical response and colour of a metal", "method": {"name": "r²SCAN", "program": "dft", "known_error": "In our tests on 21 metals, its reflectance near 633 nm missed the measured one by 4 percentage points in the median, but by 19 to 28 in copper, TiN and AuAl₂, and in an earlier test by 38 in VN."}, "notes": ["The spectrum is that of independent particles, without local fields or spin–orbit coupling. The free electrons' damping isn't calculated, but taken as 0.1 eV. The transitions between bands are smeared by 0.1 eV, and their lifetimes, which would smooth peaks and dips, are left out.", "A reflectance is a flat surface's at normal incidence, and the colour is that of its mirror reflection in daylight. They and ε are means over polarisations. The film is free-standing and has that mean ε, and the sunlight is AM1.5G. The sphere is far smaller than the wavelength, and a value for a range is a mean over photon energy. The dip is the lowest clear local minimum from 390 to 750 nm, and its place is only rough.", "The lowest plasmon is taken as the first energy at which ε₁ rises through zero with an ε₂ under 2, or under 5 if that zero is sharp. The strongest peak of energy loss can lie far higher. Over 8 eV ε₁ often grazes zero, so the plasmon can be many eV wide, and another zero could have counted. Its energy hasn't been tested against measurement."], "structure": {"cell": {"a": 4.795, "b": 30.399, "c": 4.487}, "sites": [["Ba", "4c", 0, 0.0787, 0.25], ["Y", "4c", 0, 0.7972, 0.25], ["Sn", "4c", 0, 0.3674, 0.25], ["Sn", "4c", 0, 0.4723, 0.25], ["Sn", "4c", 0, 0.6957, 0.25]], "relaxed_in": "r²SCAN", "starting_structure": "a calculated one from the Alexandria database"}, "values": {"unscreened_plasma_energy_of_free_electrons_eV": 2.65, "least_unscreened_plasma_energy_over_polarisations_eV": 1.96, "polarisation_of_plasmon_and_onset": "along c", "lowest_plasmon_eV": 11.67, "interband_onset_eV": null, "reflectance_percent": {"450 nm": 48, "550 nm": 45, "633 nm": 44, "650 nm": 45}, "permittivity_at_633_nm": {"ε1": 3.3, "ε2": 14}, "dip_in_reflectance": {"wavelength_nm": 600, "reflectance_percent": 43}, "interband_ε2": {"0.5 eV": 27, "0.75 eV": 21, "1 eV": 25, "1.25 eV": 24, "1.5 eV": 18, "2 eV": 13, "3 eV": 15, "5 eV": 7.2}, "colour_CIELAB": {"L*": 73, "a*": 1, "b*": -4, "C*": 4}, "sunlight_absorbed_by_an_opaque_piece_percent": 52, "daylight_through_a_10_nm_film_percent": 30, "width_of_hyperbolic_range_eV": 0.0, "absorption_of_a_small_sphere_in_water_um2_per_um3": {"400 to 700 nm": 13, "700 to 1350 nm": 6.2}, "mean_interband_ε2_from_800_to_2500_nm": 23}, "ground_state": {"method": "r²SCAN", "program": "dft", "energy_above_hull_meV_per_atom": 86, "magnetic_order": "none"}, "notes_on_the_results": {"notes": ["The free electrons' plasma energy is 2.65 eV (2.4 along a, 2.0 along b and 3.4 along c). The plasmon is given for light polarised along c, where the crystal conducts best. That polarisation's ε₁ first rises through zero at 0.80 eV, but with an ε₂ of 16 that is too damped to count as a plasmon. The lowest zero that is sharp, or has little loss, is the plasmon at 11.67 eV.", "Up to 8 eV, the mean ε₂ of the transitions between bands has a local peak of 27 at 1.1 eV. For light polarised along c, the ε₂ of the transitions between bands is already over 1 at 0.3 eV, the lowest energy that is looked at, so no onset is given. A clear window, in which it stays under 1 just above the plasmon, is looked for only where the plasmon lies under 5 eV.", "At 633 nm, by axis, ε is 7.7 + 9.2i along a, −4.6 + 19i along b and 7.0 + 13i along c. Depending on the polarisation, it reflects 35% along a, 58% along b and 41% along c, a contrast of 23 points.", "The absorption of a small sphere of it in water has no strong, clear peak between 0.5 and 5 eV, but rises to 74 μm² per μm³ by 5 eV. The sphere's plasmon needs ε₁ near −3.5 and a small ε₂.", "From 2.19 eV to 4.06 eV, ε₁ is negative for one polarisation and positive for another, and that is the widest of several such stretches. But to count as hyperbolic it has to be larger in size than ε₂ in both, and no such range is 0.05 eV wide. Within that stretch it comes nearest at 2.80 eV, where ε is 7.2 + 9.7i along a, −6.7 + 14i along b and 4.4 + 18i along c."]}, "run_times": {"this_property": ["r²SCAN single point with independent-particle optics (10 atoms, 196 k-points, 173 bands, k·p interpolation between the k-points): 5.2 min on 4 vCPUs (Intel Xeon)."]}}